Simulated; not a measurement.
{"formula": "Ca3SeF3", "space_group": "R-3", "property": "refractive index and optical absorption", "method": {"name": "r²SCAN by independent particles, moved to HSE06's gap, without excitons, local fields, phonons or spin–orbit coupling", "program": "dft", "known_error": "In our tests on 54 crystals with direct gaps over 1.2 eV, it missed the refractive index measured below the gap by 3% on average, while Abbe numbers were about a quarter too high, and absorption near the edge was often only half the measured."}, "notes": ["The onsets share the error of HSE06's gap. In our tests on 150 semiconductors to which it gave 1 to 4 eV, HSE06 missed the measured gap by 0.3 eV on average, and was up to about 1 eV too narrow in ionic ones.", "Coordinates of k are in the reciprocal axes of the conventional cell.", "The remaining notes are on the crystal's structure and ground state.", "The gap in r²SCAN is typically 20 to 30% too narrow, by our tests."], "structure": {"cell": {"a": 6.837, "c": 19.865}, "sites": [["Ca", "18f", 0.0004, 0.3245, 0.0883], ["Se", "6c", 0, 0, 0.3333], ["F", "18f", -0.0004, 0.6669, 0.1278]], "relaxed_in": "r²SCAN", "starting_structure": "a calculated one from the Alexandria database"}, "values": {"refractive_index_at_long_wavelengths": 2.12, "electronic_permittivity": 4.51, "refractive_index_at_589_nm": 2.54, "refractive_index_at_589_nm_by_polarisation": {"across c": 2.69, "along c": 2.23}, "birefringence_at_long_wavelengths": 0.137, "birefringence_at_589_nm": 0.463, "abbe_number": null, "onset_of_direct_absorption_at_1_per_μm_eV": 1.89, "onset_above_band_gap_eV": 0.3, "onset_of_direct_absorption_at_10_per_μm_eV": 1.9, "direct_absorption_at_589_nm_per_μm": 26, "efficiency_of_an_ideal_solar_cell_0.5_μm_thick_by_direct_absorption_percent": 20.3}, "ground_state": {"method": "r²SCAN", "program": "dft", "energy_above_hull_meV_per_atom": 92, "magnetic_order": "none"}, "notes_on_the_results": {"notes": ["Every transition is moved up by 0.47 eV, which makes the least direct gap 1.89 eV, as in HSE06. The band gap in HSE06 is 1.59 eV, and without phonons nothing is absorbed between the two.", "The transition across r²SCAN's least direct gap, at a point near k = (0.28, −0.17, 1.44), is weak: its Kane energy 2|p|²/m is 0.45 eV, as a mean over polarisations (0.01 across c and 1.3 along c). No transition at that point up to 3.0 eV higher has a mean Kane energy of 1 eV. But absorption is strong just above that gap, so the transition across the least direct gap doesn't describe the edge.", "The polarisations' onsets lie close together: their spread, from where one reaches 1 per μm to where all do, is 0.01 eV.", "Up to 9 eV, the mean ε₂, smoothed by 0.1 eV, has peaks of 5.4 at 2.0 eV, 3.9 at 2.7 eV, 4.1 at 5.7 eV and 4.5 at 8.2 eV.", "Light of 589 nm lies above the direct gap, so the index there is the real part of a complex one, which we haven't tested and which can change fast with the wavelength. The mean index doesn't rise from 656 nm to 486, where it is 3.30 and 2.03, so it has no Abbe number.", "The mean indices, the absorption, its onsets and the efficiency are from n and k averaged over the three principal polarisations, whose permittivities are the eigenvalues of the complex tensor. The electronic permittivity is the mean of those eigenvalues in the static limit, and so needn't be the mean index squared. At 589 nm the three polarisations have indices of 2.23, 2.69 and 2.69, and coefficients 4πk/λ of 61, 9.1 and 9.1 per μm. Where the polarisations differ much, a real film or powder can be far from their mean, depending on its grains' size and orientation. Strong transitions at lower photon energies push at least one polarisation's ε₁ near or below zero there. Local fields and those transitions' lifetimes would move and weaken that resonance, so the values at this wavelength are only rough.", "Sunlight (AM1.5G) offers 26.0 mA/cm² above the band gap of 1.59 eV, of which a film 500 nm thick on a mirror, with no reflection at its front, absorbs 17.3 by direct transitions. With only the radiative loss of a perfect absorber with that gap, a film's efficiency would be 20.3%."]}, "run_times": {"this_property": ["HSE06 single point with band energies (14 atoms, 4×4×4 k-mesh, bands at 1 k-point): 23 s on 16 vCPUs (AMD EPYC).", "r²SCAN single point with independent-particle optics (14 atoms, 4×4×4 k-mesh, 150 bands, k·p interpolation between the k-points): 62 s on 4 vCPUs (AMD EPYC).", "r²SCAN single point with independent-particle optics (14 atoms, 4×4×4 k-mesh, 1 k-point for the optics, 50 empty bands): 12 s on 4 vCPUs (AMD EPYC).", "Together these used 11 vCPU-minutes."]}}